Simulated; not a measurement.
{"formula": "CoNiGe2", "space_group": "Pmc2_1", "property": "magnetic ground state among collinear orders", "method": {"name": "r²SCAN", "program": "dft", "known_error": "On metals of V to Ni other than oxides and halides in our tests, it told rightly whether a magnet has a net moment or is an antiferromagnet in 82 of 96, made strong magnets' net moments 14% too large on average, and gave moments to 13 of 22 that have no magnetic order. Its competing phases and elements may have used any of our builds. Put on one zero, their energies agreed within 0.13 meV per atom in nine of ten, but about one magnetic run in fifty ended in another state."}, "notes": ["The moments are spins alone, and a site's is that within a sphere whose radius is about 0.4 of its atom's shortest bond.", "r²SCAN puts the magnetic metals Cr, Fe and Co too low in energy beside many of their compounds, so one that has been made can seem unstable, most of all where that element is among its competing phases.", "Plain r²SCAN's moments in the antiferromagnetic metals that we tested were about right where the measured ones are large, but 1 to 2 μB too high where those are about 2 μB or less. Plain r²SCAN also gives moments, small or large, to many metals that have no magnetic order."], "caution": "Some of these results are doubtful; see the notes after them.", "structure": {"cell": {"a": 3.395, "b": 5.9, "c": 5.233}, "sites": [["Co", "2a", 0, 0.049, 0], ["Ni", "2b", 0.5, 0.4442, 0.0082], ["Ge", "2a", 0, 0.326, 0.3133], ["Ge", "2b", 0.5, 0.1618, 0.6989]], "relaxed_in": "r²SCAN", "starting_structure": "a guess, made by putting other elements into another crystal's structure, and relaxing or resizing it with learned potentials"}, "values": {"magnetic_order": "antiferromagnetic", "kind_of_order_is_decided_in_this_method": false, "net_moment_μB_per_formula_unit": 0.0, "site_moments_μB": {"Co": [0.33, -0.33]}}, "ground_state": {"method": "r²SCAN", "program": "dft", "energy_above_hull_meV_per_atom": 4}, "notes_on_the_results": {"notes": ["The magnetic order is undecided, since the lowest states are too close to rank with confidence. The values are for one of them. Spins are opposed in all of the Co–Co pairs at 2.68 Å and in all at 3.39 Å. The spins form alternating (102) layers, 2.1 Å apart. DFT often gives a metal weak moments that the real one lacks, so this one's may not be real.", "This is the lowest state found from 13 collinear starts. With the two compared states relaxed and with the full k-points, this state lies 0.8 meV per Co below the state without moments."]}}